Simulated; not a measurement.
{"formula": "(H3O)SbF6", "space_group": "I2_13", "property": "spin–orbit splittings at the band edges", "method": {"name": "r²SCAN with spin–orbit coupling", "program": "dft", "known_error": "In our tests on 11 semiconductors with no atom heavier than tellurium, r²SCAN's split-off energies were typically 5% under the measured ones (in Carrier and Wei, arXiv:cond-mat/0403409), while its gaps are usually too narrow, and its spin splittings have had only one test against measurement (Sakano et al., arXiv:1205.3005)."}, "notes": ["The bands, and so the gap, were made self-consistent with spin–orbit coupling, with no atom moved.", "The remaining notes are on the crystal's structure and ground state.", "In a crystal of molecules, the gap in r²SCAN+rVV10 was typically 35 to 45% narrower than by G₀W₀ in our tests."], "structure": {"cell": {"a": 9.943}, "sites": [["Sb", "8a", 0.2489, 0.2489, 0.2489], ["O", "8a", -0.0059, -0.0059, -0.0059], ["H", "24c", 0.0459, 0.4465, 0.9247], ["F", "24c", 0.1032, 0.1492, 0.3144], ["F", "24c", 0.1008, 0.3576, 0.8038]], "relaxed_in": "r²SCAN+rVV10", "starting_structure": "a measured one from the Crystallography Open Database"}, "values": {"r²SCAN_gap_without_the_coupling_eV": 5.95, "r²SCAN_gap_with_the_coupling_eV": 5.96, "valence_top_at": "H", "conduction_bottom_at": "Γ", "valence_spin_splitting_meV": 0, "valence_spin_splitting_coefficient_α_eV_Å": "under 0.05", "conduction_spin_splitting_meV": 0, "conduction_spin_splitting_coefficient_α_eV_Å": "under 0.05"}, "ground_state": {"method": "r²SCAN+rVV10", "program": "dft", "energy_above_hull_meV_per_atom": 0, "magnetic_order": "none"}, "notes_on_the_results": {"notes": ["Without the coupling, neither edge is a threefold level that lies clear of the other bands, so no split-off energy is given.", "Spins at the valence edge: the band's two branches lie within 1 meV of each other. Near H they have no splitting that is linear in k, or one with a coefficient under 0.05 eV Å. The fit gives about 0.009, which is too small to be resolved here.", "Spins at the conduction edge: the band's two branches lie within 1 meV of each other. Near Γ they have no splitting that is linear in k, or one with a coefficient under 0.05 eV Å.", "The remaining notes are on the crystal's structure and ground state.", "Its volume ends 5% smaller than in the measured structure from which it began. The calculation leaves out thermal and zero-point expansion."]}, "run_times": {"this_property": ["r²SCAN single point, 2 runs (44 atoms): 17 s (3×3×3 k-mesh) and 30 s (5×5×5 k-mesh) on 4 vCPUs (Intel Xeon 6975P-C).", "r²SCAN single point with band energies, 3 runs (44 atoms, 3×3×3 k-mesh): from 25 s (bands at 14 k-points) to 84 s (bands at 19 k-points) on 4 vCPUs, summing to 2.3 min.", "r²SCAN+SOC single point with band energies (44 atoms, 3×3×3 k-mesh, with a search for the band edges over many further k-points): 34 s on 16 vCPUs (AMD EPYC).", "Together these used 21 vCPU-minutes."]}}